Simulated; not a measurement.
{"formula": "ScF3", "space_group": "Pm-3m", "property": "the electronic and static permittivities, Born charges and optical vibrations at Γ", "method": {"name": "the dielectric response, starting from the crystal as relaxed in PBEsol", "program": "our DFT code", "run_in": "PBEsol", "as_run": ["Our DFT code calculated the response to a field and the vibrations at Γ by perturbation theory in PBEsol, for the relaxed crystal."], "by_quantity": ["birefringence: PBEsol, of the electrons alone, at long wavelengths; in size", "refractive index: PBEsol, of the electrons alone, at long wavelengths"], "in_general": "Perturbation theory gives the electronic permittivity and, except in most magnets, the Born charges. Where it can't take the ground state's functional, another stands in. Harmonic vibrations give the ions' part. Against measurements, r²SCAN's electronic permittivity was typically 5% off (HSE06's 2%), at worst 31% high or 66% low, and the top frequency 3%. Across 120 crystals, r²SCAN's static permittivity was typically 4% off below 20, and 21% above. Our DFT code gives the electrons' response and force constants. A repeat uses VASP. Our own scripts take slopes where runs give only forces or Berry phases, impose symmetry and sum rules, find the modes, and apply Gonze and Lee's formulas."}, "notes": ["Our DFT code calculated the response to a field and the vibrations at Γ by perturbation theory in PBEsol, for the relaxed crystal."], "values": {"electronic_permittivity": 2.25, "static_permittivity": 8.3, "refractive_index": 1.501, "birefringence": 0, "lowest_optical_vibration_at_Γ_in_cm⁻¹": 129, "highest_vibration_at_Γ_without_the_longitudinal_shift_in_cm⁻¹": 447, "highest_vibration_at_Γ_with_the_longitudinal_shift_in_cm⁻¹": 660}, "structure": {"cell": {"a": 4.021}, "sites": [["Sc", "1a", 0, 0, 0], ["F", "3d", 0.5, 0, 0]], "relaxed_in": "PBEsol", "starting_structure": "a measured one from the Crystallography Open Database"}, "notes_on_the_results": {"notes": ["Electronic permittivity ε∞, with the ions held: 2.25. Well below the gap and above the vibrations, the mean gives a refractive index of 1.501.", "Born charges in e, as means over directions: Sc +3.98, F −1.33 (principal values −2.70, −0.64 and −0.64).", "Static permittivity, with the ions free and the cell held: 8.34. Of the 6.08 that the ions add to the mean, 3.83 comes from the vibration at 192 cm⁻¹ (kinetic energy 62% F and 38% Sc) and 2.26 from that at 447 cm⁻¹ (82% F and 18% Sc). The polar vibrations' mean frequency, weighted by what each adds and taken over inverse squares, is 230 cm⁻¹.", "Optical vibrations at Γ, without the longitudinal shift, in cm⁻¹: 129 (×3), 192* (×3), 447* (×3). Those marked * are infrared-active. The lowest one's kinetic energy is 100% F, and the highest one's 82% F and 18% Sc. With the field that a long polar wave brings, the highest frequency in any direction is 660 cm⁻¹, and that vibration's kinetic energy is 64% F and 36% Sc."]}, "run_times": {"this_calculation": ["Our DFT code, PBEsol DFPT Γ-point phonons, permittivity and Born charges with their ground state (4 atoms, 128 k-points): 9 s on 4 vCPUs (Intel Xeon)."]}}